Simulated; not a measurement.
{"property": "local vibrational modes of a defect", "host": "germanium", "formula": "Ge", "defect": "S on a site of Ge paired with an interstitial F", "symbol": "S_Ge–F_i", "charge": "+1", "space_group_of_the_host": "Fd-3m", "series": ["Local modes of an interstitial F paired with another defect, in germanium", "Local modes of S_Ge–F_i in germanium, by charge", "Local modes of S_Ge–F_i(+1) across hosts"], "method": "Every value is calculated by DFT, and not measured, in the plane-wave PAW program VASP 6.6.1, and is in the meta-GGA r²SCAN unless it's under another method's name. The cell has 64 sites, on the measured lattice (at 298 K, doi:10.1107/S0021889875010965), with a shifted 2×2×2 k-mesh, a cutoff of 500 eV and the PAW files F_GW_new, Ge_d and S_GW. Its charge has a uniform background, and its forces no correction for that. Each run began with a rough one in PBEsol, from neutral atoms, whose mismatch in charge can set off a BRMIX warning there. The form and spin that it starts from were the lowest at this charge in HSE06, in a search of many sites, shapes and spins in our DFT code, on an earlier build, in which this charge is stable for some Fermi levels. That leaves out states whose carrier spreads into the host's bands. Such a search misses a lower form in about 4% of cases. r²SCAN relaxed that start, and moved each light atom (F#2 and S#1) by ±0.02 Å along three axes. The other force constants began as the perfect supercell's in r²SCAN, with guessed springs for new bonds. Those that a local mode needs were then calculated, by further moves along it, until at least 95% of it lay along calculated moves. That analysis is by our own code. To compare methods, r²SCAN, the screened hybrid HSE06 and the GGAs PBEsol and RPBE were each set to relax the defect in a cell of 64 sites with one k-point, and to move it there along the highest of those modes, up to three (only the highest of a degenerate set), allowing for a small change in their shape. All keep that one lattice. Each method's own would change its values. There is no dispersion term, spin–orbit coupling, temperature or zero-point expansion of the lattice.", "lab_check": "For modes of heavier atoms, r²SCAN passed a check against 45 measured lines in semiconductors, with none in an oxide. It found no mode for one. Its harmonic values of the rest were 2.0% off on average and 9% at worst, and its changes between defects in one host were 8% off, with the right sign in 269 of the 270 that were over 3%. HSE06 was about 2% off, and PBEsol and RPBE 3 to 4% too low. Over both H and heavier atoms, 45 isotope shifts were 4.6% off. Most of the measured lines were read in abstracts, reviews and tables, and no mode in a gap of the host's bands was among them.", "known_error": "No larger cell was tried in this host. In silicon, a cell of this size with this k-mesh mostly gave wavenumbers up to 3% lower than one of 216 sites, and another structure for H beside Pt or Ag. Harder PAW files at 950 eV changed 115 defects' modes by 0.5% on average and 7% at most. Moving every atom changed three defects' by at most 0.2%. A mode near a band's edge can count as local in one cell and not in another, and one can be missed if it's weakly localised, above all in a gap, or if it lies mostly on a displaced neighbour. Under 1,000 cm⁻¹ HSE06's values, which come from its forces, are now and then rough. ", "definitions": "A local mode here lies outside the perfect crystal's phonon bands (over 1% above their top, or in a gap and 2.5% clear of them), and has at least 30% of its kinetic energy on the light atoms and their neighbours. The defect's other atoms may have modes of their own, which are given apart, and only where they were calculated and lie over 2% above the bands. The point group is that of the atoms within about 3 Å of the defect, to 0.05 Å. Modes that it makes degenerate are given as one, at their mean, since the cell's shape and its k-points can split them, and can lower the point group too. Wavenumbers are harmonic unless they're called anharmonic, and are for each element's commonest isotope. Whether a mode shows in infrared absorption or Raman scattering isn't calculated. A light atom's force constants and own wavenumbers are with every other atom held, along its three principal axes, and aren't lines of a spectrum. Its quartiles are those of the wavenumbers among which its kinetic energy along that axis is shared once all atoms move. Inside the host's bands these are rough, since they rest mostly on the perfect crystal's force constants, and are no sharp lines. A small v is a vacancy.", "notes": ["A light atom's bond is 0.9% off that of the search, whose cell had 216 sites, so this cell may be too small for it."], "structure_in_r²SCAN": {"shape": "One S lies on a 4-fold site of Ge, with 4 Ge at 2.44 to 2.99 Å. One F lies between the sites, with 1 Ge at 1.89 Å. Those two atoms are 4.88 Å apart.", "point_group": "C3v", "atoms_Å": {"S#1": "0.000 0.000 0.000", "F#2": "-2.817 -2.817 2.815", "Ge#3": "-1.727 -1.727 1.727", "Ge#4": "-1.451 1.388 -1.388", "Ge#5": "1.388 1.388 1.452", "Ge#6": "1.388 -1.452 -1.388"}, "largest_force_left_eV/Å": 0.005}, "electrons_in_r²SCAN": {"net_spin_μB": 0, "least_gap_within_one_spin_at_the_k_point_eV": 0.65, "energies_of_other_net_spins_above_it_unrelaxed_with_64_sites_and_one_k_point_eV": {"2 μB": 0.62}}, "top_of_the_host's_phonon_bands_in_r²SCAN": "297 cm⁻¹, from the force constants of a perfect cell of 216 sites.", "local_modes": [{"r²SCAN_wavenumber_cm⁻¹": 465, "degeneracy": 1, "lies": "57% above the host's phonon bands", "motion": "It mainly stretches Ge#3–F#2.", "shares_of_its_kinetic_energy": {"F#2": 0.87, "Ge#3": 0.12}, "moves_for_a_longest_of_1": {"F#2": "-0.58 -0.58 0.58", "Ge#3": "0.11 0.11 -0.11"}, "changes_of_bonds_with_those_moves": {"F#2–Ge#3": 1.19, "S#1–Ge#3": -0.15}, "direction_of_F#2's_move": "0° from a ⟨111⟩ direction", "by_method_with_64_sites_and_one_k_point_cm⁻¹": {"r²SCAN": 454, "HSE06": 457, "PBEsol": 409, "RPBE": 387}, "methods'_range_as_%_of_their_mean": 16.3}], "light_atoms_in_r²SCAN": [{"atom": "F#2", "neighbours_Å": {"Ge#3": 1.887}, "principal_axes": [{"axis": "-0.58 -0.58 0.58", "force_constant_eV/Å²": 13.3, "own_wavenumber_cm⁻¹": 437, "quartiles_cm⁻¹": [460, 460, 460]}, {"axis": "0.37 0.45 0.82", "force_constant_eV/Å²": 3.98, "own_wavenumber_cm⁻¹": 239, "quartiles_cm⁻¹": [230, 240, 250]}, {"axis": "-0.73 0.68 -0.05", "force_constant_eV/Å²": 3.92, "own_wavenumber_cm⁻¹": 237, "quartiles_cm⁻¹": [230, 230, 250]}]}, {"atom": "S#1", "neighbours_Å": {"Ge#4": 2.441, "Ge#5": 2.441, "Ge#6": 2.441, "Ge#3": 2.991}, "principal_axes": [{"axis": "0.76 -0.13 0.64", "force_constant_eV/Å²": 6.65, "own_wavenumber_cm⁻¹": 238, "quartiles_cm⁻¹": [230, 260, 260]}, {"axis": "0.29 -0.81 -0.50", "force_constant_eV/Å²": 6.62, "own_wavenumber_cm⁻¹": 237, "quartiles_cm⁻¹": [230, 260, 260]}, {"axis": "-0.59 -0.57 0.58", "force_constant_eV/Å²": 4.64, "own_wavenumber_cm⁻¹": 199, "quartiles_cm⁻¹": [160, 200, 220]}]}], "bonds_by_method_with_64_sites_and_one_k_point_Å": {"F#2–Ge#3": {"r²SCAN": 1.895, "HSE06": 1.887, "PBEsol": 1.929, "RPBE": 1.968}, "mean from S#1 to Ge#4, Ge#5 and Ge#6": {"r²SCAN": 2.454, "HSE06": 2.444, "PBEsol": 2.461, "RPBE": 2.465}}, "host_crystal": {"primitive_cell_Å": ["0.0000 2.8289 -2.8289", "-2.8285 -2.8288 0.0000", "0.0000 2.8289 2.8289"], "supercell_matrices": {"64 sites": [[2, 4, 2], [2, 0, 2], [2, 0, -2]]}}, "run_times": ["r²SCAN relaxation, force constants and local modes, in VASP, in the small cell, on a 2×2×2 k-mesh (65 atoms): 6,420 s on 32 vCPUs (Intel Xeon).", "r²SCAN relaxation and displacements, in VASP, in the small cell (65 atoms): 2,071 s on 16 vCPUs (AMD EPYC).", "HSE06 relaxation and displacements, in VASP, in the small cell (65 atoms): 2,565 s on 32 vCPUs (AMD EPYC).", "PBEsol relaxation and displacements, in VASP, in the small cell (65 atoms): 795 s on 16 vCPUs (AMD EPYC).", "RPBE relaxation and displacements, in VASP, in the small cell (65 atoms): 878 s on 16 vCPUs (AMD EPYC).", "r²SCAN single point at another spin, in VASP, in the small cell (65 atoms): 206 s on 32 vCPUs (AMD EPYC)."]}